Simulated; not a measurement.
{"formula": "Ni3(BO3)2", "space_group": "Pnnm", "property": "an insulator's onset of absorption, refractive index and limiting solar efficiency", "method": {"name": "an absorption spectrum, starting from the crystal as relaxed in r²SCAN+U (U = 2.4 eV on Ni)", "program": "dft", "settings": {"gap": "own", "wavelength": 589, "thickness": 500}, "run_in": "r²SCAN+U", "by_quantity": ["optical gap: r²SCAN+U with independent particles and r²SCAN+U's gap, where absorption reaches 1 per μm; by direct transitions alone, 0.11 eV above the indirect gap", "birefringence: r²SCAN+U with independent particles and r²SCAN+U's gap, at 589 nm; in size", "birefringence: r²SCAN+U with independent particles and r²SCAN+U's gap, at long wavelengths; in size", "electronic permittivity: r²SCAN+U with independent particles and r²SCAN+U's gap; a mean over directions", "refractive index: r²SCAN+U with independent particles and r²SCAN+U's gap, at 589 nm; a mean over directions", "refractive index: r²SCAN+U with independent particles and r²SCAN+U's gap, at long wavelengths; a mean over directions"], "in_general": "Direct transitions are summed as independent particles, usually on r²SCAN's bands, and all are moved by one shift, to the chosen method's least direct gap. Excitons, local fields, phonons and spin–orbit coupling are left out. Abbe numbers are typically a quarter too high, and absorption near the edge is often only half the measured. The DFT code gives the shifted dielectric function and the gap's transitions, from few k-points, since it interpolates by k·p theory. Our own scripts work out the absorption, indices, Kane energy and a film's limiting efficiency under NREL's ASTM G173 spectrum."}, "notes": ["In a magnet one shift for all transitions is crude, and those within an ion's own shell, which colour many such crystals, are missing."], "caution": "Some of these results are doubtful; see the notes after them.", "values": {"photon_energy_at_which_absorption_reaches_1_per_μm_in_eV": "3.79 (by direct transitions alone, 0.11 eV above the indirect gap)", "height_of_the_onset_of_absorption_above_the_band_gap_in_eV": 0.11, "Kane_energy_of_the_transition_across_the_least_direct_gap_in_eV": 0.04, "spread_of_the_onset_of_absorption_between_polarisations_in_eV": null, "absorption_coefficient_at_589_nm_in_per_μm": 0, "limiting_solar_efficiency_of_a_film_500_nm_thick_in_%": 0.3, "refractive_index_at_589_nm": 1.98, "refractive_index_at_589_nm_if_that_lies_below_the_direct_gap": 1.98, "long-wave_refractive_index_by_independent_particles": 1.94, "electronic_permittivity_by_independent_particles": 3.75, "birefringence_at_589_nm": 0.046, "birefringence_at_589_nm_if_that_lies_below_the_direct_gap": 0.046, "long-wave_birefringence_by_independent_particles": 0.039, "Abbe_number": 26.4}, "structure": {"cell": {"a": 4.467, "b": 5.408, "c": 8.312}, "sites": [["Ni", "2a", 0, 0, 0], ["Ni", "4f", 0, 0.5, 0.1838], ["B", "4g", 0.4577, 0.254, 0], ["O", "4g", 0.2468, 0.6763, 0], ["O", "8h", 0.2007, 0.702, 0.3598]], "relaxed_in": "r²SCAN+U (U = 2.4 eV on Ni)", "starting_structure": "a measured one from the Crystallography Open Database"}, "notes_on_the_results": {"notes": ["Optical spectrum by independent particles, in the DFT code with r²SCAN+U, without excitons, local fields, phonons or spin–orbit coupling. The least direct gap is the same as in r²SCAN+U, 3.76 eV. The band gap in r²SCAN+U is 3.68 eV, and without phonons nothing is absorbed between the two.", "The transition across r²SCAN+U's least direct gap is weak: its Kane energy 2|p|²/m is 0.04 eV, as a mean over polarisations (0.00 along a, 0.00 along b and 0.13 along c). No transition at that point up to 3.0 eV higher has a mean Kane energy of 1 eV.", "Averaged over polarisations, absorption reaches 1 per μm (10⁴ cm⁻¹) at 3.79 eV, which is 0.11 eV above the band gap of 3.68 eV, and 10 per μm at 4.24 eV. At 589 nm (2.10 eV) there is none.", "Some polarisation reaches 1 per μm at 3.76 eV, and at 3.95 eV all of them do, a spread of 0.19 eV. By axis, it is first reached at 3.94 eV along a, 3.83 eV along b and 3.76 eV along c. In between, the strongest absorption falls back to 1.7 per μm, at 3.94 eV.", "Up to 11 eV, the mean ε₂ has peaks of 1.9 at 5.2 eV and 3.0 at 8.7 eV.", "With the ions held, the mean permittivity is 3.75 in the static limit, for a long-wave index of 1.94 and a birefringence of 0.039. At 589 nm the mean refractive index is 1.98 (2.01 along a, 1.97 along b and 1.97 along c), with a birefringence of 0.046. The mean index rises by 0.0373 from 656 to 486 nm, for an Abbe number of 26.4.", "So wide a gap takes little sunlight: a film 500 nm thick would have a limiting efficiency of 0.3%.", "The order of its spins splits polarisations that the printed crystal makes alike, so its spread of the onsets doesn't count as a result."]}, "run_times": {"this_calculation": ["r²SCAN+U single point with independent-particle optics, 2 runs (44 atoms, 120 k-points, spin-polarised): 6.2 min (1 k-point for the optics, 125 empty bands) and 75 min (162 empty bands) on 16 vCPUs (Intel Xeon)."]}}